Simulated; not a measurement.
{"formula": "Rh2Ga", "space_group": "Pnma", "property": "electric field gradients and quadrupole couplings", "method": {"name": "r²SCAN", "program": "dft", "known_error": "In our tests on 74 crystals, 83 quadrupole couplings of various elements lay typically 10% from the measured ones, and within 25% four times in five, though small ones can be far off."}, "notes": ["The gradients are for atoms at rest. Vzz is the tensor's principal value of largest size. A coupling is the size of eQVzz/h, for the isotope's tabulated quadrupole moment Q (Stone, IAEA, INDC(NDS)-0833, 2021). A site's number counts its element's sites in the structure's order."], "caution": "Some of these results are doubtful; see the notes after them.", "structure": {"cell": {"a": 5.254, "b": 4.109, "c": 7.636}, "sites": [["Rh", "4c", 0.0306, 0.25, 0.2222], ["Rh", "4c", 0.1753, 0.25, 0.568], ["Ga", "4c", 0.1928, 0.25, 0.9005]], "relaxed_in": "r²SCAN", "starting_structure": "a calculated one from the Alexandria database"}, "values": {"sites": {"Rh1": {"Vzz_1e21_V_per_m2": -2.35, "asymmetry": 0.65}, "Rh2": {"Vzz_1e21_V_per_m2": -3.28, "asymmetry": 0.84}, "Ga": {"Vzz_1e21_V_per_m2": 4.03, "asymmetry": 0.24, "Vzz_axis": "at 87° to its shortest bond (to Rh)", "isotope": "69Ga", "quadrupole_coupling_size_MHz": 16.7, "highest_NQR_line_MHz": 8.42}}}, "ground_state": {"method": "r²SCAN", "program": "dft", "energy_above_hull_meV_per_atom": 0, "magnetic_order": "none"}, "notes_on_the_results": {"notes": ["By Löwdin's projections, Ga's p orbital along the axis of Vzz holds 0.70 electrons, and the two across it 0.76 each on average. These counts move charge from anions to cations, so they compare only between sites with like neighbours, and to about 0.03 electron. In our tests an imbalance of under 0.2 electron followed the gradient poorly.", "At Rh1 and Rh2, a coarser mesh of k-points may change the gradient by up to a quarter, or by 0.04 × 10²¹ V/m² where it is small.", "Where the asymmetry is near 1, Vzz's sign and axis say little."]}, "run_times": {"this_property": ["r²SCAN single point with electric field gradients (12 atoms, 1,092 k-points): 12 s on 16 vCPUs (AMD EPYC).", "r²SCAN single point with electric field gradients (12 atoms, 540 k-points): 77 s on 4 vCPUs (Intel Xeon).", "r²SCAN single point (12 atoms, 540 k-points): 1.9 min on 4 vCPUs (Intel Xeon).", "Together these used 16 vCPU-minutes."]}}